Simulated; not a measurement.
{"formula": "GaAlSb2", "space_group": "P-4m2", "property": "Seebeck coefficient against doping and temperature", "of": {"carriers": "holes"}, "method": {"name": "Boltzmann equation at a constant relaxation time, on HSE06's bands with spin–orbit coupling, as our own script fitted them to its levels and r²SCAN's", "program": "The DFT code and BoltzTraP2 26.3.1", "known_error": "In our tests on 16 doped crystals with gaps under 1 eV in r²SCAN, it missed 66 measured coefficients by 20 μV/K in the median, and nine in ten by under 70."}, "notes": ["BoltzTraP2 interpolated the bands from 292 k-points that symmetry leaves distinct, and misses further points near the edges by about 1 meV.", "Each mass is that of one parabolic band with as many holes and the same conductivity or Seebeck coefficient. Those are of the holes alone, and count the undoped crystal's own among them.", "The values without an axis are for grains of all orientations side by side.", "While one sign of carrier conducts, the coefficient depends on how the relaxation time changes with energy, and not on its length. The second set of values has scattering in proportion to the density of states, which in doped crystals missed measurements by more, nearly always falling short, and sometimes had the wrong sign.", "Doping only moves the Fermi level in the static crystal's bands, which is crude at 10²¹ per cm³. Phonon drag and polarons are left out, and whether the crystal can be so doped or so heated isn't calculated.", "The remaining notes are on the crystal's structure and ground state.", "Without spin–orbit coupling, a narrow gap in r²SCAN+rVV10 of a compound of Sb, Te, Hg or Tl can be too wide as well as too narrow.", "With spin–orbit coupling a gap in r²SCAN+rVV10 is usually too narrow, so it needn't be nearer the real one than the gap without."], "caution": "Some of these results are doubtful; see the notes after them.", "structure": {"cell": {"a": 4.338, "c": 6.129}, "sites": [["Ga", "1a", 0, 0, 0], ["Al", "1c", 0.5, 0.5, 0.5], ["Sb", "2g", 0, 0.5, 0.2487]], "relaxed_in": "r²SCAN+rVV10", "starting_structure": "an ordered model of a disordered alloy, made by putting other elements into a structure from the Materials Project or the Crystallography Open Database and relaxing it with the learned potential PET-OMat"}, "values": {"net_doping_per_cm3": [1e+18, 1e+19, 1e+20, 1e+21], "seebeck_coefficient_microvolt_per_K": {"300 K": [410, 219, 76, 27], "600 K": [507, 312, 141, 53], "900 K": [519, 374, 193, 78]}, "seebeck_coefficient_with_scattering_by_density_of_states_microvolt_per_K": {"300 K": [350, 167, 40, 9], "600 K": [444, 250, 85, 19], "900 K": [380, 302, 125, 29]}, "seebeck_coefficient_by_axis_microvolt_per_K": {"a": {"300 K": [410, 219, 76, 26], "600 K": [507, 312, 141, 53], "900 K": [518, 374, 193, 78]}, "c": {"300 K": [410, 219, 76, 28], "600 K": [507, 312, 140, 55], "900 K": [522, 374, 193, 80]}}, "conductivity_over_relaxation_time_1e18_per_ohm_m_s": {"300 K": [0.084, 0.84, 7.6, 57], "600 K": [0.078, 0.78, 7.3, 57], "900 K": [0.077, 0.73, 6.9, 56]}, "conductivity_over_relaxation_time_by_axis_1e18_per_ohm_m_s": {"a": {"300 K": [0.085, 0.84, 7.6, 57], "600 K": [0.079, 0.78, 7.3, 57], "900 K": [0.077, 0.73, 6.9, 56]}, "c": {"300 K": [0.084, 0.84, 7.6, 57], "600 K": [0.078, 0.78, 7.2, 57], "900 K": [0.076, 0.72, 6.9, 56]}}, "undoped_seebeck_coefficient_microvolt_per_K": {"600 K": -310, "900 K": -216}, "undoped_seebeck_coefficient_with_scattering_by_density_of_states_microvolt_per_K": {"600 K": -597, "900 K": -396}, "undoped_seebeck_coefficient_by_axis_microvolt_per_K": {"a": {"600 K": -316, "900 K": -227}, "c": {"600 K": -299, "900 K": -193}}, "undoped_conductivity_over_relaxation_time_1e18_per_ohm_m_s": {"600 K": 0.001, "900 K": 0.03}, "undoped_conductivity_over_relaxation_time_by_axis_1e18_per_ohm_m_s": {"a": {"600 K": 0.001, "900 K": 0.031}, "c": {"600 K": 0.00099, "900 K": 0.029}}, "undoped_carriers_of_each_sign_per_cm3": {"600 K": 3900000000000000.0, "900 K": 1.3e+17}, "fermi_level_below_the_valence_band_top_eV": {"300 K": [-0.05, 0.01, 0.14, 0.49], "600 K": [-0.17, -0.05, 0.12, 0.48], "900 K": [-0.31, -0.13, 0.08, 0.47]}, "conductivity_mass_in_electron_masses": {"300 K": [0.33, 0.34, 0.37, 0.49], "600 K": [0.36, 0.36, 0.39, 0.49], "900 K": [0.39, 0.39, 0.41, 0.5]}, "seebeck_mass_in_electron_masses": {"300 K": [0.52, 0.52, 0.57, 0.89], "600 K": [0.56, 0.56, 0.6, 0.9], "900 K": [0.61, 0.61, 0.65, 0.91]}, "highest_power_factor_over_relaxation_time_1e10_W_per_m_K2_s": {"300 K": 4.8, "600 K": 16, "900 K": 35}, "doping_at_that_power_factor_per_cm3": {"300 K": 3e+19, "600 K": 1e+21, "900 K": 1e+21}, "seebeck_coefficient_at_that_power_factor_microvolt_per_K": {"300 K": 132, "600 K": 53, "900 K": 78}, "with_a_coefficient_of_at_least_100_microvolt_per_K": {"highest_power_factor_over_relaxation_time_1e10_W_per_m_K2_s": {"600 K": 15, "900 K": 33}, "doping_at_that_power_factor_per_cm3": {"600 K": 2e+20, "900 K": 5e+20}, "seebeck_coefficient_at_that_power_factor_microvolt_per_K": {"600 K": 101, "900 K": 100}}, "gap_of_these_bands_eV": 0.86}, "ground_state": {"method": "r²SCAN+rVV10", "program": "dft", "energy_above_hull_meV_per_atom": 4, "magnetic_order": "none"}, "notes_on_the_results": {"notes": ["The bands are r²SCAN's, corrected by a fit to HSE06's own levels at 63 k-points. Near the edges the fit misses a point that is left out of it by about 2 meV, on average.", "The bands have a gap of 0.86 eV, against a gap of 0.56 eV in r²SCAN with spin–orbit coupling.", "Within 0.3 eV of their top, the valence bands have maxima at Γ (one valley, shared by 2 bands).", "The undoped crystal's own electrons and holes change the coefficient by 10 μV/K or more up to 10¹⁸ per cm³ at 900 K, and the second set's often at heavier doping and lower temperature too. Those values hang on the gap, and on giving electrons and holes the same relaxation time.", "The undoped values hang on the gap, and the coefficient above all on the assumption that electrons and holes have the same relaxation time. At 600 K they hold only for a perfect crystal, since a real one's defects can outnumber so few carriers. At 300 K the gap is too wide for the sums to give them.", "The highest power factor is sought among the dopings of 10¹⁷ to 10²¹ per cm³ that give the coefficient the carriers' own sign, and leave the Fermi level within 0.5 eV of the gap. At 600 and 900 K it is still rising at one of those limits. At 600 and 900 K its coefficient is under 100 μV/K in size, so the carriers' own conduction of heat would leave a poor thermoelectric."]}, "run_times": {"this_property": ["r²SCAN single point, 2 runs (4 atoms): 5 s (72 k-points) and 13 s (360 k-points) on 4 vCPUs.", "r²SCAN single point with band energies, 4 runs (4 atoms, 245 k-points): from 7 s (bands at 7 k-points) to 17 s (bands at 100 k-points) on 4 vCPUs, summing to 45 s.", "r²SCAN+SOC single point with band energies, 4 runs (4 atoms, 150 k-points): from 11 s (bands at 4 k-points) to 19 s (bands at 48 k-points) on 4 vCPUs (Intel Xeon), summing to 58 s.", "r²SCAN+SOC single point with band energies, 2 runs (4 atoms, 150 k-points): 10 s (bands at 102 k-points) and 11 s (bands at 124 k-points) on 16 vCPUs (AMD EPYC).", "Gaussian-process model of a hybrid's correction to the bands, 3 runs: 1 to 2 s each on 4 vCPUs (AMD EPYC), summing to 4 s.", "HSE06+SOC single point with band energies, 2 runs (4 atoms, 64 k-points, light settings): 56 s (bands at 20 k-points) and 82 s (bands at 28 k-points) on 16 vCPUs (AMD EPYC).", "BoltzTraP2, band interpolation and Boltzmann transport (4 atoms, 14 bands, 292 irreducible k-points): 17 s on 4 vCPUs (AMD EPYC).", "BoltzTraP2, band interpolation and search for valleys (4 atoms, 14 bands, 292 irreducible k-points): 15 s on 4 vCPUs (AMD EPYC).", "Together these used 53 vCPU-minutes."]}}